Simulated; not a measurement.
{"formula": "NbCo2Ni", "space_group": "R-3m", "property": "Bader charges", "method": {"name": "r²SCAN, with Bader's analysis of the density", "program": "our DFT code", "known_error": "In our tests on over 100 crystals, our DFT code's and VASP's mean charges of an element differed by 0.01 e in the median, and by about 0.3 e at most, in perchlorates, where our DFT code's match a calculation with all the electrons."}, "notes": ["A Bader charge is not an oxidation state: in a salt it's usually smaller, and in an alloy it also counts how the atoms share the space.", "Our own script averages the atoms' charges, and gives any maximum of the density on a bond between two like atoms of a non-metal or metalloid to those atoms.", "Electrons between the atoms, as in an electride, count as an atom's unless the density has a maximum there.", "The remaining notes are on the crystal's structure and ground state.", "r²SCAN puts the magnetic metals Cr, Fe and Co too low in energy beside many of their compounds, so one that has been made can seem unstable, most of all where that element is among its competing phases.", "r²SCAN can give a metal moments that are too large, or that the real one lacks, and can choose the wrong order."], "caution": "The crystal's structure or ground state is in some doubt; see the notes after the results.", "values": {"mean_charges_e": {"Nb": 1.24, "Co": -0.41, "Ni": -0.42}, "mean_basin_volumes_Å3": {"Nb": 12.2, "Co": 11.7, "Ni": 11.9}}, "structure": {"cell": {"a": 5.143, "c": 18.678}, "sites": [["Nb", "3a", 0, 0, 0], ["Nb", "6c", 0, 0, 0.2159], ["Co", "18h", 0.1573, 0.8427, 0.5564], ["Ni", "9e", 0.5, 0, 0]], "relaxed_in": "r²SCAN", "starting_structure": "a guess, made by putting other elements into another crystal's structure, and relaxing or resizing it with learned potentials"}, "ground_state": {"method": "r²SCAN", "program": "our DFT code", "energy_above_hull_meV_per_atom": 14, "magnetic_order": "ferromagnetic", "kind_of_order_is_decided_in_this_method": false}, "notes_on_the_results": {"notes": ["The remaining notes are on the crystal's structure and ground state.", "The magnetic order is undecided, since the lowest states are too close to rank with confidence."]}, "run_times": {"this_property": ["Our DFT code, r²SCAN single point with Bader charges (12 atoms, 784 k-points, spin-polarised): 52 s on 16 vCPUs (AMD EPYC)."]}}